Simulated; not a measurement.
{"formula": "Sr3Pt8Ge", "space_group": "R3m", "property": "Bader charges", "method": {"name": "r²SCAN, with Bader's analysis of the density", "program": "our DFT code", "known_error": "In our tests on over 100 crystals, our DFT code's and VASP's mean charges of an element differed by 0.01 e in the median, and by about 0.3 e at most, in perchlorates, where our DFT code's match a calculation with all the electrons."}, "notes": ["Sites are numbered by element in the order of the structure's list, and are given only where an element's atoms differ by 0.05 e or more.", "A Bader charge is not an oxidation state: in a salt it's usually smaller, and in an alloy it also counts how the atoms share the space.", "Our own script averages the atoms' charges, and gives any maximum of the density on a bond between two like atoms of a non-metal or metalloid to those atoms.", "Electrons between the atoms, as in an electride, count as an atom's unless the density has a maximum there.", "The values leave out spin–orbit coupling."], "values": {"mean_charges_e": {"Sr": 1.4, "Pt": -0.58, "Ge": 0.4}, "charges_of_unlike_sites_e": {"Pt1": -0.44, "Pt2": -0.61, "Pt3": -0.64, "Pt4": -0.54}, "mean_basin_volumes_Å3": {"Sr": 16.5, "Pt": 21.1, "Ge": 18.7}}, "structure": {"cell": {"a": 5.53, "c": 26.819}, "sites": [["Sr", "3a", 0, 0, 0], ["Sr", "3a", 0, 0, 0.1317], ["Sr", "3a", 0, 0, 0.5202], ["Pt", "3a", 0, 0, 0.3163], ["Pt", "3a", 0, 0, 0.8192], ["Pt", "9b", 0.1635, 0.8365, 0.4025], ["Pt", "9b", 0.1669, 0.8331, 0.9017], ["Ge", "3a", 0, 0, 0.665]], "relaxed_in": "r²SCAN", "starting_structure": "a calculated one from the Alexandria database"}, "ground_state": {"method": "r²SCAN", "program": "our DFT code", "energy_above_hull_meV_per_atom": 88, "magnetic_order": "none"}, "run_times": {"this_property": ["Our DFT code, r²SCAN single point with Bader charges (12 atoms, 392 k-points): 63 s on 4 vCPUs (Intel Xeon)."]}}